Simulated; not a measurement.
{"formula": "SrLa2F8", "space_group": "Cm", "property": "effective masses", "method": {"name": "r²SCAN without spin–orbit coupling or phonons, as the bare bands' conductivity masses, averaged over each edge's carriers at 300 K", "program": "The DFT code and BoltzTraP2 26.3.1"}, "notes": ["A carrier's mass is the harmonic mean over directions.", "The distance to the next band is the least at one k-point, among the states within 0.1 eV of the edge.", "Values are capped at 50 mₑ. A heavier mass is only rough, and the interpolation's noise can make it far too light.", "Coordinates of k are in the reciprocal axes of the conventional cell.", "The remaining notes are on the crystal's structure and ground state.", "The gap of a halide in r²SCAN is typically 25 to 35% too narrow, by our tests."], "caution": "Some of these results are doubtful; see the notes after them.", "values": {"electron_mass_mₑ": "over 50", "electron_masses_by_direction_mₑ": {"at 2° from c": "over 50", "at 2° from the normal to the bc plane": "over 50", "along b": "over 50"}, "electron_density_of_states_mass_mₑ": 49, "effective_density_of_conduction_states_at_300_K_per_cm3": 8.6e+21, "conduction_bottom_at": "zone-boundary point k = (0, 1, 0)", "distance_to_the_next_conduction_band_eV": 0.0, "hole_mass_mₑ": 2.9, "hole_masses_by_direction_mₑ": {"at 9° from a": 1.2, "at 9° from the normal to the ab plane": 5.9, "along b": "over 50"}, "hole_density_of_states_mass_mₑ": 6.8, "effective_density_of_valence_states_at_300_K_per_cm3": 4.4e+20, "valence_top_at": "near k = (0, 0.66, 0)", "distance_to_the_next_valence_band_eV": 0.02}, "structure": {"cell": {"a": 7.289, "b": 10.835, "c": 4.458, "beta": 105.52}, "sites": [["Sr", "2a", 0, 0, 0], ["La", "4b", 0.0111, 0.3204, 0.3853], ["F", "2a", 0.3737, 0, 0.0828], ["F", "2a", 0.6507, 0, 0.6872], ["F", "4b", -0.0016, 0.2322, 0.8763], ["F", "4b", 0.1976, 0.1337, 0.4412], ["F", "4b", 0.3141, 0.3656, 0.2851]], "relaxed_in": "r²SCAN", "starting_structure": "a calculated one from the Alexandria database"}, "ground_state": {"method": "r²SCAN", "program": "dft", "energy_above_hull_meV_per_atom": 72, "magnetic_order": "none"}, "notes_on_the_results": {"notes": ["The conduction band comes within 0.02 eV of its bottom at a point near k = (0, 0.66, 0) too.", "Electrons, whose edge lies at the zone-boundary point k = (0, 1, 0): 64 mₑ at 2° from c, 200 at 2° from the normal to the bc plane and 220 along b, with a harmonic mean of 120. Their band comes within 0.02 eV of that edge at a point near k = (0, 0.66, 0), where the gap counts as direct. Their density-of-states mass, with all bands and valleys, is 48.8 mₑ. At the edge's own wavevector, the next band lies 0.03 eV higher. Among the states within 0.1 eV of the edge, that vertical distance falls to zero.", "Holes, whose edge lies at a point near k = (0, 0.66, 0): 1.17 mₑ at 9° from a, 5.86 at 9° from the normal to the ab plane and 85 along b, with a harmonic mean of 2.89. Their density-of-states mass, with all bands and valleys, is 6.79 mₑ. At the edge's own wavevector, the next band lies 0.18 eV lower. Among the states within 0.1 eV of the edge, that vertical distance falls to about 0.02 eV.", "HSE06 puts the conduction bottom at Γ, so the electrons' masses may differ from these.", "HSE06 puts the valence top at zone-boundary point k = (0, 1, 0), so the holes' masses may differ from these."], "on_the_method": {"known_error": "We have no test on bands as narrow as its electrons', whose masses depend strongly on the functional, and whose real carriers often hop as small polarons, while in our tests the holes' masses of nine semiconductors were 13% off HSE06's."}}, "run_times": {"this_property": ["r²SCAN single point with band energies, 2 runs (11 atoms, 75 k-points): 10 s (bands at 1 k-point) and 25 s (bands at 97 k-points) on 4 vCPUs (AMD EPYC).", "r²SCAN single point with band energies, 4 runs (11 atoms, 75 k-points): from 12 s (bands at 262 k-points) to 17 s (bands at 320 k-points) on 16 vCPUs (AMD EPYC), summing to 58 s.", "BoltzTraP2, band interpolation and Boltzmann transport (11 atoms, 21 bands, 620 irreducible k-points): 18 s on 4 vCPUs (AMD EPYC).", "Together these used 19 vCPU-minutes."]}}